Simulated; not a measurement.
{"formula": "NdAlO3", "space_group": "Pm-3m", "property": "dielectric response", "method": {"name": "r²SCAN perturbation theory, at 0 K", "program": "our DFT code", "known_error": "In our tests against measurements, in r²SCAN, electronic permittivities of main-group and closed-shell compounds were typically 4% too high (65 crystals), and static ones over 40 were from 6 to 130% too high, the largest worst (8, mostly measured at room temperature); in oxides with 4f in the core, three electronic ones were within 7%."}, "notes": ["The indices and the reflectance, at normal incidence, hold well below the gap and above the vibrations, and the polarisability is by Clausius and Mossotti's relation.", "The listed frequencies are harmonic, at Γ and transverse, with each degenerate set given once. Stability away from Γ wasn't calculated.", "The remaining notes are on the crystal's structure and ground state.", "A real form can lie above another if it is made at high pressure or temperature. DFT can also misrank two forms, as r²SCAN puts rutile above anatase, and hcp Co above bcc.", "Nd is calculated as trivalent, with its 4f electrons held in the core, so their moment and levels are left out. Its PAW file is pslibrary's, regenerated with an added f projector that was set by agreement with VASP.", "The gap in r²SCAN is usually too narrow, but the 4f levels that are left out, above all Pr's and Tb's, can really lie inside a wide gap, and make the real one narrower still."], "structure": {"cell": {"a": 3.746}, "sites": [["Nd", "1a", 0, 0, 0], ["Al", "1b", 0.5, 0.5, 0.5], ["O", "3c", 0, 0.5, 0.5]], "relaxed_in": "r²SCAN", "starting_structure": "a calculated one from the Materials Project"}, "values": {"static_permittivity": 46.1, "electronic_permittivity": 4.39, "ionic_permittivity": 41.8, "refractive_index": 2.1, "principal_refractive_indices": [2.095, 2.095, 2.095], "birefringence": 0.0, "reflectance_below_the_gap": 0.125, "electronic_polarisability_Å3_per_formula_unit": 6.66, "static_permittivity_tensor": [[46.1, 0, 0], [0, 46.1, 0], [0, 0, 46.1]], "electronic_permittivity_tensor": [[4.39, 0, 0], [0, 4.39, 0], [0, 0, 4.39]], "born_charges_e": [{"site": "Nd", "mean": 4.42}, {"site": "Al", "mean": 2.89}, {"site": "O", "mean": -2.44}], "infrared_active_frequencies_cm-1": [125, 437, 712], "permittivity_that_each_adds": [37.9, 3.49, 0.4], "other_optical_frequencies_cm-1": [285], "highest_polar_longitudinal_frequency_cm-1": 786}, "measured": ["Measured on NdAlO3 (perovskite, R-3c): static permittivity 22.3 (at microwave frequency).", "Measured on NdAlO3 (R-3c): static permittivity 22.3 (ceramic, at 10 GHz).", "Measured on NdAlO3 (R-3c): static permittivity 22.5."], "ground_state": {"method": "r²SCAN", "program": "our DFT code", "energy_above_hull_meV_per_atom": 21, "magnetic_order_without_4f_moments": "none"}, "notes_on_the_results": {"notes": ["Of the 41.8 that the ions add to the mean permittivity, 37.9 comes from the vibration at 125 cm⁻¹ (kinetic energy 55% O, 33% Nd and 12% Al) and 3.49 from that at 437 cm⁻¹ (64% Al and 35% O). The polar vibrations' mean frequency, weighted by what each adds and taken over inverse squares, is 131 cm⁻¹.", "The lowest optical vibration's kinetic energy is 55% O, 33% Nd and 12% Al, and the highest one's 89% O and 11% Al.", "The structure's symmetry forbids piezoelectricity.", "The remaining notes are on the crystal's structure and ground state.", "The crystal lies 21 meV per atom above another structure of this formula, one from the Materials Project in space group R-3c."]}, "run_times": {"this_property": ["Our DFT code, r²SCAN DFPT Γ-point phonons, permittivity and Born charges with their ground state (5 atoms, 256 k-points, 256-point k-mesh for the field's response in a reduced basis, 1,152-point k-mesh for the sum of the electric susceptibility): 1.8 min on 4 vCPUs (Intel Xeon)."]}}